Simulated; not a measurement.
{"formula": "Rb2KCuF6", "space_group": "I4/m", "property": "magnetic ground state among collinear orders", "method": {"name": "r²SCAN", "program": "dft", "known_error": "On insulators without a U in our tests, it told rightly whether a magnet has a net moment or is an antiferromagnet in 124 of 135, missed measured ordered moments by 0.4 μB on average, and gave an order to 9 of 22 that really have none. Its competing phases and elements may have used any of our builds. Put on one zero, their energies agreed within 0.13 meV per atom in nine of ten, but about one magnetic run in fifty ended in another state."}, "notes": ["The moments are spins alone, and a site's is that within a sphere whose radius is about 0.4 of its atom's shortest bond.", "A label such as F1 counts that element's sites, in the structure's order."], "caution": "Some of these results are doubtful; see the notes after them.", "structure": {"cell": {"a": 6.181, "c": 8.779}, "sites": [["Rb", "4d", 0, 0.5, 0.25], ["K", "2a", 0, 0, 0], ["Cu", "2b", 0, 0, 0.5], ["F", "4e", 0, 0, 0.2844], ["F", "8h", 0.2633, 0.3061, 0]], "relaxed_in": "r²SCAN", "starting_structure": "a calculated one from the Alexandria database"}, "values": {"magnetic_order": "antiferromagnetic", "kind_of_order_is_decided_in_this_method": true, "net_moment_μB_per_formula_unit": 0.0, "site_moments_μB": {"Cu": [1.22, -1.22], "F1": [0.13, -0.13], "F2": [0.13, -0.13]}, "list_of_orders": [{"order": "the ground state's order (spins opposed in half of the Cu–Cu pairs at 6.19 Å)", "energy_meV_per_magnetic_atom": -1.4}, {"order": "spins opposed in 2/3 of the Cu–Cu pairs at 6.19 Å", "energy_meV_per_magnetic_atom": -0.1}, {"order": "parallel spins", "energy_meV_per_magnetic_atom": 0}, {"order": "no moments", "energy_meV_per_magnetic_atom": 1229}]}, "ground_state": {"method": "r²SCAN", "program": "dft", "energy_above_hull_meV_per_atom": 0}, "notes_on_the_results": {"notes": ["By their coarse meshes of k-points, the list's energies can be several meV off.", "Spins are opposed in half of the Cu–Cu pairs at 6.19 Å and in all at 8.74 Å. The spins form alternating (101) layers, 5.1 Å apart. With its spins parallel, the net moment is 2.00 μB per formula unit, which counts the spin outside the spheres too.", "This is the lowest state found from five collinear starts. The list's distances and energies, per Cu, are from rougher runs with fewer k-points, on the structure relaxed from parallel spins. With the full k-points, and relaxed only where that promised a gain, this state lies 1.4 meV per Cu below parallel spins. Relaxing this order promised next to no gain, so its structure is the one to which the parallel start relaxed. In the list, the state at +1229 is a metal.", "Without a U, the gap in r²SCAN of a compound with moments on an open d shell can be several times too narrow."]}}